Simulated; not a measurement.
{"material": "amorphous Zr₇₅Mo₂₅", "family": "amorphous metals", "design": {"base": "Zr", "second": "Mo", "second_percent": 25, "third": null, "third_percent": 0, "fourth": null, "fourth_percent": 0}, "nominal_atomic_percent": {"Mo": 25.0, "Zr": 75.0}, "method": "One cell of this glass, which learned potentials quenched from the melt and DFT then relaxed. One cell's values scatter about the glass's. So fast a quench leaves more disorder than a real glass has, and the composition may really crystallise or unmix. VASP then calculated the cells in r²SCAN at one k-point, without spin. A cell counts as relaxed if no force is over 0.15 eV/Å. For the moduli, our DFT code relaxed the atoms of this cell further, to a tolerance of 0.01 eV/Å, in r²SCAN at one k-point, at VASP's volume and with spin treated as in VASP. No atom moved by more than 0.09 Å. Our DFT code then relaxed the atoms again under each of six strains, at ±1%. A cell gives no moduli if an atom then moves by over 0.15 Å. One k-point is coarse for a metal, so a finer mesh could move the moduli either way. The moduli are Voigt's averages, an upper bound. Neighbours are counted within the mean of their solid-angle shells, and their means are over the atoms. The mean bond length averages each kind of bond's median. The formation energy is from the elements' crystals and molecules, whose runs had their own cutoff and k-meshes, with no correction.", "check_against_measurements": {"summary": "Against measurements on amorphous metals, this method's mean error, and its root-mean-square error in a change, were: density 3% high and 9% (31 cases); Young's modulus 9% low and 17% (58 cases, and 2 with no value). Over amorphous materials of all sorts, they were 1% high and 2% for 50 bond lengths, and 1% high and 13% for 53 coordination numbers. No formation energy or thermal conductivity was compared. Magnetisations were compared almost only for alloys rich in Fe, Co and Ni. The spins start parallel, so a dilute alloy can keep a moment here and really be no ferromagnet, as Co₄₅Y₅₅ did, with 0.12 T. Moduli for which DFT relaxed the atoms under strain, as here, weren't compared with measurements. In those that were, a learned potential proposed how the atoms shift, which relaxes them less fully, and so gives stiffer values. So this record's method is probably further below measured moduli, on average, than that comparison shows.", "properties": {"density": {"bar": "missed, with an error in a change of 9%, against a bar of 5.5% and 80% for predicting no change", "least_change_taken_as_resolved": "10%"}, "Young's modulus": {"bar": "unchecked", "least_change_taken_as_resolved": "22%"}}}, "atoms_in_the_cell": {"Mo": 25, "Zr": 75}, "density_g_per_cm3": 7.197, "youngs_modulus_gpa": 42.495, "mean_coordination": 12.56, "mean_bond_length_angstrom": 3.136, "formation_energy_ev_per_atom": 0.14, "bulk_modulus_gpa": 106.288, "shear_modulus_gpa": 14.824, "failures": [], "structure_from_the_learned_potential": {"cubic_cell_side_angstrom": 12.896, "positions_angstrom": {"Mo": [[3.742, 10.992, 3.9], [0.491, 0.003, 7.747], [12.259, 4.548, 11.276], [3.101, 5.343, 0.917], [8.166, 12.117, 11.404], [11.37, 12.641, 2.103], [4.472, 1.996, 11.229], [8.923, 1.616, 11.037], [9.283, 10.578, 6.787], [6.023, 4.664, 6.635], [2.577, 11.198, 8.509], [5.208, 12.007, 7.755], [7.317, 2.748, 2.353], [5.026, 6.422, 5.122], [12.485, 2.106, 3.487], [11.918, 9.95, 11.254], [9.643, 10.133, 10.29], [2.589, 7.895, 1.213], [11.959, 10.342, 3.109], [0.744, 1.336, 5.706], [3.118, 7.131, 10.289], [7.147, 6.21, 12.197], [8.21, 5.518, 7.701], [11.313, 5.776, 0.505], [7.155, 0.883, 3.809]], "Zr": [[10.155, 7.758, 2.644], [4.667, 9.247, 9.394], [10.179, 12.736, 8.869], [8.902, 2.756, 8.341], [1.104, 10.551, 5.951], [11.584, 2.264, 10.305], [3.159, 3.79, 6.198], [7.462, 6.009, 4.124], [5.971, 0.396, 0.013], [4.581, 11.65, 10.876], [0.428, 11.112, 0.667], [1.745, 8.702, 8.545], [8.222, 3.396, 5.348], [12.713, 6.965, 3.721], [4.626, 0.495, 2.984], [4.817, 8.472, 3.272], [2.812, 5.716, 3.494], [8.659, 5.222, 1.255], [11.025, 9.219, 5.421], [0.861, 12.503, 10.492], [8.703, 0.406, 1.103], [10.104, 6.107, 5.655], [1.285, 6.243, 12.081], [12.023, 10.392, 8.355], [7.433, 8.155, 1.474], [0.432, 4.473, 1.618], [5.756, 1.753, 6.629], [0.844, 2.729, 8.217], [3.945, 3.56, 8.944], [7.137, 3.176, 12.47], [9.879, 10.366, 0.688], [6.576, 0.883, 9.577], [9.507, 4.793, 10.905], [2.844, 0.28, 0.071], [4.577, 5.047, 11.494], [2.346, 7.133, 5.861], [8.424, 0.261, 6.441], [0.296, 4.526, 5.369], [6.712, 4.141, 9.562], [0.264, 1.412, 0.657], [7.402, 10.686, 8.694], [12.165, 7.388, 10.21], [4.232, 2.866, 0.976], [4.11, 9.641, 6.349], [3.287, 0.792, 8.875], [11.223, 4.946, 8.32], [9.711, 8.035, 8.251], [11.476, 12.288, 5.532], [7.112, 9.81, 11.853], [2.182, 2.564, 3.346], [12.545, 7.266, 7.047], [5.612, 5.66, 1.685], [4.538, 6.402, 8.118], [12.524, 8.313, 0.799], [4.765, 8.004, 12.525], [9.835, 1.498, 3.651], [1.453, 5.475, 8.847], [1.701, 9.247, 3.338], [9.668, 7.723, 12.083], [5.257, 3.51, 4.016], [6.667, 11.011, 2.023], [6.847, 7.897, 6.854], [3.762, 10.575, 1.085], [11.17, 2.364, 6.405], [1.919, 3.094, 11.438], [11.017, 12.568, 11.902], [6.282, 11.43, 5.226], [10.549, 2.848, 0.489], [1.266, 12.471, 3.289], [3.242, 0.054, 5.839], [7.869, 8.938, 4.43], [10.732, 4.396, 3.351], [2.008, 9.526, 11.472], [9.258, 11.324, 3.674], [7.121, 7.305, 9.915]]}}, "structure_relaxed_by_dft": {"cubic_cell_side_angstrom": 12.871, "positions_angstrom": {"Mo": [[3.834, 10.972, 3.925], [0.496, 0.001, 7.722], [12.285, 4.471, 11.322], [3.144, 5.349, 0.95], [8.252, 12.027, 11.438], [11.306, 12.741, 2.055], [4.424, 1.988, 11.205], [8.934, 1.64, 11.028], [9.31, 10.559, 6.766], [6.03, 4.63, 6.714], [2.509, 11.212, 8.418], [5.248, 12.032, 7.676], [7.568, 3.081, 2.485], [5.045, 6.35, 5.124], [12.402, 2.164, 3.422], [11.912, 10.029, 11.193], [9.566, 10.174, 10.222], [2.572, 7.887, 1.194], [11.985, 10.187, 3.082], [0.742, 1.288, 5.631], [3.034, 7.116, 10.374], [7.13, 6.189, 12.126], [8.366, 5.441, 7.74], [11.228, 5.898, 0.474], [7.159, 0.981, 3.768]], "Zr": [[10.068, 7.735, 2.696], [4.63, 9.209, 9.314], [10.265, 12.649, 8.905], [8.838, 2.675, 8.366], [1.151, 10.45, 5.95], [11.616, 2.243, 10.224], [3.18, 3.766, 6.207], [7.536, 5.922, 4.018], [5.933, 0.418, 12.801], [4.506, 11.566, 10.839], [0.406, 11.086, 0.749], [1.719, 8.652, 8.577], [8.243, 3.409, 5.44], [12.722, 6.966, 3.708], [4.609, 0.481, 2.878], [4.87, 8.416, 3.203], [2.847, 5.709, 3.53], [8.749, 5.217, 1.136], [11.092, 9.221, 5.349], [0.794, 12.462, 10.473], [8.644, 0.43, 1.094], [10.071, 6.211, 5.642], [1.153, 6.266, 12.114], [12.062, 10.325, 8.348], [7.446, 8.225, 1.5], [0.389, 4.506, 1.652], [5.79, 1.787, 6.638], [0.858, 2.692, 8.213], [3.958, 3.549, 8.952], [7.117, 3.164, 12.461], [9.829, 10.388, 0.686], [6.564, 0.821, 9.595], [9.489, 4.752, 10.892], [2.823, 0.204, 0.021], [4.546, 5.059, 11.485], [2.338, 7.15, 5.862], [8.435, 0.231, 6.453], [0.313, 4.504, 5.354], [6.7, 4.073, 9.565], [0.407, 1.412, 0.729], [7.282, 10.596, 8.5], [12.031, 7.451, 10.197], [4.109, 2.852, 0.978], [4.194, 9.613, 6.316], [3.287, 0.766, 8.828], [11.194, 4.924, 8.26], [9.589, 8.05, 8.231], [11.467, 12.246, 5.516], [7.019, 9.717, 11.684], [2.17, 2.545, 3.349], [12.484, 7.348, 7.142], [5.704, 5.613, 1.641], [4.333, 6.367, 8.121], [12.445, 8.311, 0.838], [4.758, 8.013, 12.494], [9.8, 1.467, 3.724], [1.384, 5.415, 8.935], [1.783, 9.218, 3.359], [9.547, 7.787, 11.992], [5.226, 3.512, 3.973], [6.634, 11.047, 1.834], [6.766, 7.71, 6.863], [3.707, 10.519, 1.097], [11.163, 2.36, 6.454], [1.891, 3.118, 11.406], [11.055, 12.64, 11.954], [6.356, 11.48, 5.048], [10.601, 2.79, 0.583], [1.248, 12.417, 3.316], [3.267, 0.047, 5.761], [7.889, 8.87, 4.563], [10.635, 4.421, 3.427], [1.927, 9.476, 11.482], [9.228, 11.284, 3.583], [6.875, 7.203, 9.847]]}}, "run_times": ["tight r²SCAN relaxation in our DFT code, 6 runs (100 atoms): 58 to 169 s each on 16 vCPUs (AMD EPYC, Intel Xeon).", "r²SCAN relaxations in our DFT code at a strain of each sign, 27 runs (100 atoms): 96 to 305 s each on 16 vCPUs (AMD EPYC, Intel Xeon)."]}